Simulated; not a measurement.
{"formula": "La6Ge2Se3S", "space_group": "C2/m", "property": "electric field gradients and quadrupole couplings", "method": {"name": "r²SCAN+rVV10", "program": "dft", "known_error": "In our tests on 74 crystals, 83 quadrupole couplings of various elements lay typically 10% from the measured ones, and within 25% four times in five, though small ones can be far off."}, "notes": ["The gradients are for atoms at rest. Vzz is the tensor's principal value of largest size. A coupling is the size of eQVzz/h, for the isotope's tabulated quadrupole moment Q (Stone, IAEA, INDC(NDS)-0833, 2021). A site's number counts its element's sites in the structure's order."], "caution": "Some of these results are doubtful; see the notes after them.", "structure": {"cell": {"a": 18.891, "b": 4.332, "c": 8.658, "beta": 103.66}, "sites": [["La", "4i", 0.1644, 0, 0.5885], ["La", "4i", 0.1688, 0, 0.0779], ["La", "4i", 0.4973, 0, 0.2552], ["Ge", "4i", 0.3358, 0, 0.1714], ["Se", "2a", 0, 0, 0], ["Se", "4i", 0.3338, 0, 0.6661], ["S", "2c", 0, 0, 0.5]], "relaxed_in": "r²SCAN+rVV10", "starting_structure": "a calculated one from the Alexandria database"}, "values": {"sites": {"La1": {"Vzz_1e21_V_per_m2": 7.03, "asymmetry": 0.19, "Vzz_axis": "along its bonds to S and Se", "isotope": "139La", "quadrupole_coupling_size_MHz": 35.0, "highest_NQR_line_MHz": 7.48}, "La2": {"Vzz_1e21_V_per_m2": 1.02, "asymmetry": 0.45, "Vzz_axis": "at 60° to its shortest bond (to Ge)", "isotope": "139La", "quadrupole_coupling_size_MHz": 5.1, "highest_NQR_line_MHz": 1.07}, "La3": {"Vzz_1e21_V_per_m2": -7.35, "asymmetry": 0.03, "Vzz_axis": "along its bonds to Ge and Se", "isotope": "139La", "quadrupole_coupling_size_MHz": 36.6, "highest_NQR_line_MHz": 7.84}, "Ge": {"Vzz_1e21_V_per_m2": -0.68, "asymmetry": 0.78, "isotope": "73Ge", "quadrupole_coupling_size_MHz": 3.21, "highest_NQR_line_MHz": 0.507}, "Se1": {"Vzz_1e21_V_per_m2": -2.47, "asymmetry": 0.57}, "Se2": {"Vzz_1e21_V_per_m2": -1.63, "asymmetry": 0.07}, "S": {"Vzz_1e21_V_per_m2": -1.17, "asymmetry": 0.29, "isotope": "33S", "quadrupole_coupling_size_MHz": 1.97, "highest_NQR_line_MHz": 0.997}}}, "ground_state": {"method": "r²SCAN+rVV10", "program": "dft", "energy_above_hull_meV_per_atom": 18, "magnetic_order": "none"}, "notes_on_the_results": {"notes": ["At Ge, Se1, Se2 and S, a coarser mesh of k-points may change the gradient by up to a quarter, or by 0.04 × 10²¹ V/m² where it is small."]}, "run_times": {"this_property": ["r²SCAN+rVV10 single point with electric field gradients, 2 runs (12 atoms): 20 s (288 k-points) and 34 s (600 k-points) on 16 vCPUs (AMD EPYC)."]}}